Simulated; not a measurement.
{"formula": "KTa5O13", "space_group": "Pbcm", "property": "refractive index and optical absorption", "method": {"name": "r²SCAN by independent particles, moved to HSE06's gap, without excitons, local fields, phonons or spin–orbit coupling", "program": "dft", "known_error": "In our tests on 54 crystals with direct gaps over 1.2 eV, it missed the refractive index measured below the gap by 3% on average, while Abbe numbers were about a quarter too high, and absorption near the edge was often only half the measured."}, "notes": ["The onsets share the error of HSE06's gap. In our tests on 35 oxides of early transition metals to which it gave over 4 eV, HSE06's gap was always wider than the measured one, mostly an edge of absorption, by 1.0 eV on average.", "The remaining notes are on the crystal's structure and ground state.", "In a wide-gap oxide of Ti, V, Nb, Ta, Mo or W, the gap in r²SCAN is typically 0 to 15% below the measured edge of absorption, by our tests."], "structure": {"cell": {"a": 5.668, "b": 10.733, "c": 16.846}, "sites": [["K", "4d", 0.2042, 0.1741, 0.25], ["Ta", "4c", 0.3337, 0.25, 0], ["Ta", "8e", 0.1616, 0.5632, 0.0762], ["Ta", "8e", 0.3445, 0.6336, 0.637], ["O", "4d", 0.3672, 0.8461, 0.25], ["O", "8e", 0.0892, 0.5165, 0.6372], ["O", "8e", 0.1289, 0.106, 0.5036], ["O", "8e", 0.1314, 0.7185, 0.1259], ["O", "8e", 0.3621, 0.625, 0.5127], ["O", "8e", 0.4002, 0.2471, 0.1115], ["O", "8e", 0.4089, 0.0041, 0.6355]], "relaxed_in": "r²SCAN", "starting_structure": "a measured one from the Crystallography Open Database"}, "values": {"refractive_index_at_long_wavelengths": 2.05, "electronic_permittivity": 4.21, "refractive_index_at_589_nm": 2.1, "refractive_index_at_589_nm_by_polarisation": {"along a": 2.1, "along b": 2.12, "along c": 2.08}, "birefringence_at_long_wavelengths": 0.038, "birefringence_at_589_nm": 0.044, "abbe_number": 29, "onset_of_direct_absorption_at_1_per_μm_eV": 5.02, "onset_above_band_gap_eV": 0.2, "onset_of_direct_absorption_at_10_per_μm_eV": 5.31, "direct_absorption_at_589_nm_per_μm": 0, "efficiency_of_an_ideal_solar_cell_0.5_μm_thick_by_direct_absorption_percent": 0.0}, "ground_state": {"method": "r²SCAN", "program": "dft", "energy_above_hull_meV_per_atom": 0, "magnetic_order": "none"}, "notes_on_the_results": {"notes": ["Every transition is moved up by 1.07 eV, which makes the least direct gap 4.85 eV, as in HSE06. The band gap in HSE06 is 4.81 eV, and without phonons nothing is absorbed between the two.", "The transition across r²SCAN's least direct gap, at Γ, is weak: its Kane energy 2|p|²/m is 0.09 eV, as a mean over polarisations (0.00 along a, 0.14 along b and 0.12 along c). That is summed over the 2 transitions within about 0.03 eV of the lowest. The first transition at that point whose mean Kane energy is 1 eV or more lies 0.53 eV higher.", "Some polarisation reaches 1 per μm at 4.95 eV, and at 5.04 eV all of them do, a spread of 0.09 eV. By axis, it is first reached at 5.02 eV along a, 5.04 eV along b and 4.95 eV along c.", "Up to 12 eV, the mean ε₂, smoothed by 0.1 eV, has a peak of 6.5 at 6.9 eV."]}, "run_times": {"this_property": ["HSE06 single point with band energies (76 atoms, 6 k-points, bands at 8 k-points): 97 s on 32 vCPUs (Intel Xeon).", "r²SCAN single point with independent-particle optics (76 atoms, 16 k-points, 8-point k-mesh for the optics, 625 bands, k·p interpolation between the k-points): 2.5 min on 16 vCPUs (Intel Xeon).", "r²SCAN single point with independent-particle optics (76 atoms, 16 k-points, 1 k-point for the optics, 228 empty bands): 98 s on 16 vCPUs (Intel Xeon).", "Together these used 2.0 vCPU-hours."]}}